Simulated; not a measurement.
{"formula": "SbOF", "space_group": "P2_1/c", "property": "band gap", "method": {"name": "HSE06, without phonons or spin–orbit coupling, but for the values that name the coupling", "program": "dft", "known_error": "In our tests on crystals other than halides to which it gave 4 to 6 eV, HSE06 missed 14 measured band gaps by 0.4 eV on average, nearly always too narrow, and 28 edges of absorption by as much, either way."}, "notes": ["HSE06's band edges were sought on its k-mesh, at points where the ground state's bands lie at or near their edges, and where its own levels pointed to a narrower gap. So a place that symmetry doesn't fix is usually taken from those bands, and is only rough.", "The change that spin–orbit coupling makes to the gap is from HSE06 made self-consistent with it.", "Coordinates of k are in the reciprocal axes of the conventional cell."], "caution": "The crystal's structure or ground state is in some doubt; see the notes after the results.", "structure": {"cell": {"a": 6.433, "b": 4.58, "c": 6.356, "beta": 103.05}, "sites": [["Sb", "4e", 0.2162, 0.0648, 0.1959], ["O", "4e", 0.033, 0.2088, 0.8774], ["F", "4e", 0.3175, 0.7135, 0.9695]], "relaxed_in": "r²SCAN+rVV10", "starting_structure": "a calculated one from the Alexandria database"}, "values": {"band_gap_eV": 4.4, "gap_type": "indirect", "valence_top_at": "zone-boundary point k = (0.5, 0, 0)", "conduction_bottom_at": "near k = (0.27, 0.23, −0.06)", "least_direct_gap_eV": 4.51, "least_direct_gap_at": "near k = (0.24, 0.09, 0.05)", "band_gap_with_spin_orbit_eV": 4.34, "least_direct_gap_with_spin_orbit_eV": 4.43}, "ground_state": {"method": "r²SCAN+rVV10", "program": "dft", "energy_above_hull_meV_per_atom": 25, "band_gap_eV": 3.72, "band_gap_with_spin_orbit_eV": 3.66, "magnetic_order": "none"}, "notes_on_the_results": {"notes": ["The remaining notes are on the crystal's structure and ground state.", "The crystal lies 25 meV per atom above another structure of this formula, a measured one (COD 1528321) in space group Pnma, whose strongest bonds, judged by their lengths, form chains."]}, "run_times": {"this_property": ["HSE06 single point with band energies, 2 runs (12 atoms, 24 k-points): 10 s (bands at 2 k-points) and 13 s (bands at 6 k-points) on 16 vCPUs (Intel Xeon).", "HSE06+SOC single point with band energies (12 atoms, 24 k-points, bands at 2 k-points): 2.1 min on 16 vCPUs (Intel Xeon).", "Together these used 41 vCPU-minutes."]}}